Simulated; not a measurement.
{"formula": "Li2MgSi", "space_group": "P-43m", "property": "point defect", "of": {"defect": "interstitial Si"}, "method": {"name": "HSE06 supercell at one k-point, with the atoms held where r²SCAN left them after a search in PBEsol, and corrected for its size", "program": "VASP 6.6.1, with our DFT code for the band gap and the permittivities, our DFT code for the step to the valence-band top, and pydefect 0.10.1 for the correction", "known_error": "This sort of defect wasn't checked systematically, but donors' levels deeper than 0.1 eV were 0.3 eV from measured ones on average, and anion vacancies' 0.5 eV. Any check of this hybrid's levels against measurement, here or in the notes, used r²SCAN's step from the supercell's highest filled level to the valence-band top. None was repeated with the hybrid's own step, which is used here. That step is calculated in our DFT code, and is taken to be the same in VASP."}, "notes": ["Charges from +4 to 0 were calculated, in a supercell of 64 atoms whose images lie 11.0 Å apart. There, at one mean-value k-point, away from Γ, VASP relaxed 19 defect structures with PBEsol, and then, with r²SCAN, the best at each charge that the defect held. A relaxation stops, often at its first step in the second functional, once it is predicted to gain under 4 meV more in the first or 8 meV in the second, and that gain is counted. One that runs out of steps may have up to 50 meV left. The size correction (after Kumagai and Oba) uses a static permittivity of 25, from our DFT code's perturbation theory with r²SCAN. That functional gives this crystal a direct gap of only 0.46 eV, so the permittivity is a rough one, from a coarse k-mesh that avoids the points of high symmetry.", "Each charge's spin was chosen at a k-point that splits degenerate levels, and in PBEsol unless another came close there, so a higher one may be the true one. Only its likeliest places were calculated, so a lower one may have been missed. Only the nearest neighbours are listed, so longer bonds may be left out.", "The remaining notes are on the crystal's structure and ground state.", "A real form can lie above another if it is made at high pressure or temperature. DFT can also misrank two forms, as r²SCAN puts rutile above anatase, and hcp Co above bcc."], "caution": "Some of these results are doubtful; see the notes after them.", "values": {"host_band_gap_eV": 0.49, "stable_charges": [1, 0], "further_charges_may_be_stable": true, "transition_levels": [{"charges": "+1/0", "above_valence_band_eV": 0.02, "below_conduction_band_eV": 0.48}]}, "structure": {"cell": {"a": 6.348}, "sites": [["Li", "1a", 0, 0, 0], ["Li", "3d", 0.5, 0, 0], ["Li", "4e", 0.227, 0.227, 0.227], ["Mg", "1b", 0.5, 0.5, 0.5], ["Mg", "3c", 0, 0.5, 0.5], ["Si", "4e", 0.7526, 0.7526, 0.7526]], "relaxed_in": "r²SCAN", "starting_structure": "a calculated one from the Materials Project"}, "ground_state": {"method": "r²SCAN", "program": "our DFT code", "energy_above_hull_meV_per_atom": 7, "magnetic_order": "none"}, "notes_on_the_results": {"notes": ["VASP then ran HSE06 on three of the defect's structures and on the perfect cell, with the atoms held. Those are the states that were stable in r²SCAN or might become so, and the hybrid hasn't tested any other charge. The valence-band top is the perfect cell's highest level, moved by HSE06's own step from its k-point to the true top, and the gap of 0.5 eV is HSE06's by our DFT code. The step from the perfect cell's highest filled level to the valence-band top is 0.61 eV, by two HSE06 runs in our DFT code on r²SCAN's structures: the perfect supercell at its one k-point, and the crystal's own cell on a k-mesh. Having only one k-point shifts that level, usually downwards through the exact exchange, and counting the step from it cancels that error.", "As the Fermi level rises through the gap, the defect's charge goes from +1 to 0. (+1/0) lies 0.02 eV above the valence-band top and 0.48 eV below the conduction-band bottom. No negative state was found to be stable in the gap.", "Counting from the valence-band top, the study from r²SCAN's energies, in the same gap, has (+1/0) at 0.13 eV.", "At a charge of +1, with one unpaired electron and 38% of the atoms' spin on one Si and one Li, it has 5 Li at 2.30 to 2.85 Å, 2 Si at 2.38 to 2.51 Å and 2 Mg at 2.59 to 2.88 Å, and 2 Li atoms have moved 1.1 to 1.2 Å away from it. At a charge of 0, it has 5 Li at 2.27 to 2.66 Å, 2 Si at 2.38 to 2.53 Å and 1 Mg at 2.56 Å, and 2 Li atoms have moved 1.0 to 1.2 Å away from it.", "No run was made at a negative charge, since the search stops where PBEsol shows no level of the defect's own for more electrons, so such a state isn't ruled out.", "The level (+1/0) lies so near the valence-band top that the charge +1 may not be stable.", "The remaining notes are on the crystal's structure and ground state.", "The crystal lies 7 meV per atom above another structure of this formula, one from our own calculations in space group P6_3mc.", "In r²SCAN, a gap as narrow as this crystal's is often half the real one, or less."]}, "run_times": {"this_property": ["Our DFT code, r²SCAN single point (16 atoms, 54 k-points): 8 s on 4 vCPUs (AMD EPYC).", "Our DFT code, HSE06 single point with band energies (16 atoms, 54 k-points, bands at 2 k-points): 37 s on 16 vCPUs (AMD EPYC).", "Our DFT code, r²SCAN single point with band energies (16 atoms, 5×5×5 k-mesh, bands at 4 k-points): 8 s on 4 vCPUs (AMD EPYC).", "Our DFT code, r²SCAN DFPT permittivity and Born charges with their ground state (16 atoms, 32 k-points): 2.0 min on 4 vCPUs (AMD EPYC).", "Our DFT code, r²SCAN DFPT Γ-point phonons with their ground state (16 atoms, 32 k-points): 2.8 min on 16 vCPUs (AMD EPYC).", "pydefect, finite-size charge corrections, 19 runs: 2 to 3 s each on 4 vCPUs (AMD EPYC), summing to 47 s.", "Our DFT code, HSE06 single point of the perfect supercell for the step to the valence-band top (64 atoms, 1 k-point): 25 s on 16 vCPUs (Intel Xeon).", "Our DFT code, HSE06 single point with band edges for the step to the valence-band top (16 atoms, 64 k-points): 12 s on 16 vCPUs (Intel Xeon).", "Its runs, timed or not, include those on the perfect crystal, and the semilocal search for the defect's structures."]}}